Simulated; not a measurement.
{"formula": "NaSrFeH6", "space_group": "F-43m", "property": "electric field gradients and quadrupole couplings", "method": {"name": "r²SCAN", "program": "dft", "known_error": "In our tests on 74 crystals, none a known magnet or with a U, 83 quadrupole couplings lay typically 10% from the measured ones, but small ones can be far off, and in four salts with nearly degenerate d orbitals Fe's Mössbauer splittings were mostly 1.6 to 3 times too large."}, "notes": ["The gradients are for atoms at rest. Vzz is the tensor's principal value of largest size. A coupling is the size of eQVzz/h, for the isotope's tabulated quadrupole moment Q (Stone, IAEA, INDC(NDS)-0833, 2021).", "The gradients are those of the magnetic state, whose order, uneven filling of the orbitals or slight distortion can give a site a gradient or an asymmetry that the structure's symmetry forbids. Where it makes a site's atoms differ, the largest is given. An NQR line leaves out the hyperfine field of that order, which would split it.", "Our tests had no ²H.", "The remaining notes are on the crystal's structure and ground state.", "r²SCAN can choose the wrong magnetic order, or give one to a crystal that really has none.", "r²SCAN puts the magnetic metals Cr, Fe and Co too low in energy beside many of their compounds, so this crystal's energy above the hull may be too high."], "caution": "The crystal's structure or ground state is in some doubt; see the notes after the results.", "values": {"sites": {"Na": {"Vzz_1e21_V_per_m2": 0.127, "asymmetry": 0.0, "isotope": "23Na", "quadrupole_coupling_size_MHz": 0.32, "highest_NQR_line_MHz": 0.16}, "Sr": {"Vzz_1e21_V_per_m2": 1.01, "asymmetry": 0.0, "isotope": "87Sr", "quadrupole_coupling_size_MHz": 7.46, "highest_NQR_line_MHz": 1.24}, "Fe": {"Vzz_1e21_V_per_m2": -16.6, "asymmetry": 0.0}, "H": {"Vzz_1e21_V_per_m2": 0.87, "asymmetry": 0.27, "Vzz_axis": "along ⟨100⟩ (towards a neighbouring Fe)", "isotope": "2H", "quadrupole_coupling_size_MHz": 0.06, "highest_NQR_line_MHz": 0.049}}}, "structure": {"cell": {"a": 7.309}, "sites": [["Na", "4a", 0, 0, 0], ["Sr", "4b", 0.5, 0.5, 0.5], ["Fe", "4c", 0.25, 0.25, 0.25], ["H", "24g", 0.0327, 0.25, 0.25]], "relaxed_in": "r²SCAN", "starting_structure": "a calculated one, made by putting other elements into a structure from the Materials Project or the Crystallography Open Database and relaxing it with the learned potential PET-OMat"}, "ground_state": {"method": "r²SCAN", "program": "dft", "energy_above_hull_meV_per_atom": 29, "magnetic_order": "antiferromagnetic"}, "notes_on_the_results": {"notes": ["The remaining notes are on the crystal's structure and ground state.", "In its magnetic order, a distortion strains the crystal by up to 2.0% and shifts atoms by up to 0.04 Å, which is averaged out in the structure that is given.", "Without a U, the gap in r²SCAN of a compound with moments on an open d shell can be several times too narrow."]}, "run_times": {"this_property": ["r²SCAN single point with electric field gradients (18 atoms, 192 k-points, spin-polarised): 29 s on 4 vCPUs (Intel Xeon)."]}}